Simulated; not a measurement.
{"material": "PtS₂ on MoSTe", "family": "stacked monolayers of transition-metal dichalcogenides", "design": {"first": "MoSTe", "second": "PtS2"}, "what": "The band offsets of one monolayer on another. The barrier for an electron is the second sheet's conduction edge less the first's, and for a hole the first's valence edge less the second's. Where a sheet's two faces are of different elements, the one named last faces the other sheet. A polar sheet's free structure may be given either way up. No sheet's stability was tested. Structures are Cartesian, in Å.", "method": "Each free sheet is relaxed in r²SCAN+rVV10 within its structure type, after a rough relaxation in PBEsol. Its band edges against the vacuum are HSE06's, with r²SCAN's shift by spin–orbit coupling. A slightly strained common cell, relaxed in r²SCAN+rVV10, adds the dipole that joining makes. It stands for a twisted or incommensurate stack, on which the spacing and binding depend. The sheets' mixing of states and screening of each other are left out, as are excitons, and an alloy is one ordered cell. All is in VASP, without spin polarisation.", "check_against_measurements": {"summary": "Five measured barriers for electrons, all between dichalcogenides of Mo, W or Pt, were missed by 0.07 eV on average, and the difference between two that share a sheet by 0.13 eV, against 0.29 for predicting no change. Three are differences of excitons' energies that neglect their binding, so are probably too small (Baranowski 2017, Catanzaro 2023, Zhao 2024), one is converted from a valence offset (Li 2021, with Goryca 2019's gaps), and the only one from tunnelling spectra was missed by 0.26 eV (Zhang 2025). No polar sheet, no sheet of Zr, Hf or Pd, and no gap or binding energy was checked.", "properties": {"barrier for electrons": {"bar": "missed, with only five measured junctions and four independent changes, where it asks for six of each (their error in a change was 0.13 eV, against 0.29 for predicting none)", "least_change_taken_as_resolved": "0.3 eV"}}, "failed": {"barrier for holes": "an error in a change of 1.12 eV, against a bar of 0.35 and 1.07 for predicting no change, mostly through three doubtful measurements among nine"}}, "first": {"name": "MoSTe", "formula": "MoTeS", "structure_type": "trigonal prisms, like MoS₂", "edges_against_the_facing_vacuum_eV": {"r2SCAN": {"valence": -4.525, "conduction": -3.407}, "HSE06": {"valence": -4.752, "conduction": -3.243}, "HSE06_with_spin_orbit_shift": {"valence": -4.738, "conduction": -3.248}}, "edges_in_this_cell's_zone": ["0.06 Å⁻¹ from Γ", "K"], "gap_eV": 1.49, "least_direct_gap_eV": 1.747, "vacuum_rise_from_far_to_facing_side_eV": -1.564, "before_relaxing": {"symbols": ["S", "Mo", "Te"], "cell": [[3.1571, 0.0, 0.0], [-1.57855, 2.734129, 0.0], [0.0, 0.0, 17.622371]], "positions": [[-0.0, 1.822753, 7.0], [0.0, 0.0, 8.576602], [-0.0, 1.822753, 10.622371]]}, "relaxed": {"symbols": ["S", "Mo", "Te"], "cell": [[3.353592, 0.0, 0.0], [-1.676796, 2.904296, 0.0], [0.0, 0.0, 17.358721]], "positions": [[-0.0, 1.936197, 7.0], [-0.0, 0.0, 8.468787], [-0.0, 1.936197, 10.358721]]}}, "second": {"name": "PtS2", "formula": "PtS2", "structure_type": "octahedra, like CdI₂", "edges_against_the_facing_vacuum_eV": {"r2SCAN": {"valence": -6.638, "conduction": -4.574}, "HSE06": {"valence": -7.033, "conduction": -4.344}, "HSE06_with_spin_orbit_shift": {"valence": -6.944, "conduction": -4.323}}, "edges_in_this_cell's_zone": ["0.49 Å⁻¹ from Γ", "0.46 Å⁻¹ from Γ"], "gap_eV": 2.621, "least_direct_gap_eV": 2.742, "vacuum_rise_from_far_to_facing_side_eV": -0.0, "before_relaxing": {"symbols": ["S", "Pt", "S"], "cell": [[3.4463, 0.0, 0.0], [-1.72315, 2.984583, 0.0], [0.0, 0.0, 16.719636]], "positions": [[-0.0, 1.989722, 7.0], [0.0, 0.0, 8.359818], [1.72315, 0.994861, 9.719636]]}, "relaxed": {"symbols": ["S", "Pt", "S"], "cell": [[3.526141, 0.0, 0.0], [-1.76307, 3.053728, 0.0], [0.0, 0.0, 16.491463]], "positions": [[-0.0, 2.035818, 7.0], [-0.0, 0.0, 8.245732], [1.76307, 1.017909, 9.491463]]}}, "alignment": "type II, with electrons in PtS₂ and holes in MoSTe, 0.63 eV apart", "barriers_from_first_into_second_eV": {"electron": -0.857, "hole": 1.988}, "stack": {"principal_strains": [[0.0051, 0.0051], [-0.005, -0.005]], "spacing_A": 3.625, "rigid_binding_meV_per_A2": 16.54, "rise_of_second_sheet_by_the_dipole_eV": 0.218, "before_relaxing": {"symbols": ["S", "Mo", "Te", "S", "Mo", "Te", "S", "Mo", "Te", "S", "Mo", "Te", "S", "Mo", "Te", "S", "Mo", "Te", "S", "Mo", "Te", "S", "Mo", "Te", "S", "Mo", "Te", "S", "Mo", "Te", "S", "Mo", "Te", "S", "Mo", "Te", "S", "Mo", "Te", "S", "Pt", "S", "S", "Pt", "S", "S", "Pt", "S", "S", "Pt", "S", "S", "Pt", "S", "S", "Pt", "S", "S", "Pt", "S", "S", "Pt", "S", "S", "Pt", "S", "S", "Pt", "S", "S", "Pt", "S", "S", "Pt", "S"], "cell": [[12.153387, 0.0, 0.0], [-6.076693, 10.525141, 0.0], [0.0, 0.0, 23.342184]], "positions": [[-1.402314, 8.366138, 7.0], [-2.804627, 9.715515, 8.468787], [-1.402314, 8.366138, 10.358721], [1.869752, 7.556512, 7.0], [0.467439, 8.905889, 8.468787], [1.869752, 7.556512, 10.358721], [5.141818, 6.746886, 7.0], [3.739504, 8.096262, 8.468787], [5.141818, 6.746886, 10.358721], [8.413883, 5.937259, 7.0], [7.01157, 7.286636, 8.468787], [8.413883, 5.937259, 10.358721], [-0.467438, 5.127633, 7.0], [-1.869751, 6.47701, 8.468787], [-0.467438, 5.127633, 10.358721], [2.804628, 4.318007, 7.0], [1.402314, 5.667384, 8.468787], [2.804628, 4.318007, 10.358721], [6.076693, 3.508381, 7.0], [4.67438, 4.857757, 8.468787], [6.076693, 3.508381, 10.358721], [9.348759, 2.698754, 7.0], [7.946445, 4.048131, 8.468787], [9.348759, 2.698754, 10.358721], [0.467438, 1.889128, 7.0], [-0.934876, 3.238505, 8.468787], [0.467438, 1.889128, 10.358721], [3.739503, 1.079502, 7.0], [2.33719, 2.428879, 8.468787], [3.739503, 1.079502, 10.358721], [7.011569, 0.269876, 7.0], [5.609255, 1.619252, 8.468787], [7.011569, 0.269876, 10.358721], [4.206942, 9.98539, 7.0], [8.881321, 0.809626, 8.468787], [4.206942, 9.98539, 10.358721], [-4.674379, 9.175764, 7.0], [0.0, 0.0, 8.468787], [-4.674379, 9.175764, 10.358721], [8.412258, 0.17, 16.342184], [9.42504, 1.92419, 15.096452], [7.399476, 1.92419, 13.850721], [5.373912, 5.432571, 16.342184], [6.386694, 7.186761, 15.096452], [4.36113, 7.186761, 13.850721], [5.373912, 1.924191, 16.342184], [6.386694, 3.67838, 15.096452], [4.36113, 3.67838, 13.850721], [-0.702781, 8.940951, 16.342184], [6.386693, 0.17, 15.096452], [4.36113, 0.17, 13.850721], [2.335565, 7.186761, 16.342184], [3.348347, 8.940951, 15.096452], [1.322784, 8.940951, 13.850721], [2.335565, 3.678381, 16.342184], [3.348347, 5.432571, 15.096452], [1.322783, 5.43257, 13.850721], [2.335565, 0.17, 16.342184], [3.348347, 1.92419, 15.096452], [1.322783, 1.92419, 13.850721], [-0.702781, 5.432571, 16.342184], [0.31, 7.186761, 15.096452], [-1.715563, 7.186761, 13.850721], [-0.702781, 1.924191, 16.342184], [0.31, 3.67838, 15.096452], [-1.715563, 3.67838, 13.850721], [5.373912, 8.940951, 16.342184], [0.31, 0.17, 15.096452], [10.437823, 0.17, 13.850721], [-3.741128, 7.186761, 16.342184], [-2.728346, 8.940951, 15.096452], [-4.75391, 8.940951, 13.850721], [8.412259, 3.678381, 16.342184], [-2.728346, 5.432571, 15.096452], [7.399477, 5.43257, 13.850721]]}, "relaxed": {"symbols": ["S", "Mo", "Te", "S", "Mo", "Te", "S", "Mo", "Te", "S", "Mo", "Te", "S", "Mo", "Te", "S", "Mo", "Te", "S", "Mo", "Te", "S", "Mo", "Te", "S", "Mo", "Te", "S", "Mo", "Te", "S", "Mo", "Te", "S", "Mo", "Te", "S", "Mo", "Te", "S", "Pt", "S", "S", "Pt", "S", "S", "Pt", "S", "S", "Pt", "S", "S", "Pt", "S", "S", "Pt", "S", "S", "Pt", "S", "S", "Pt", "S", "S", "Pt", "S", "S", "Pt", "S", "S", "Pt", "S", "S", "Pt", "S"], "cell": [[12.153387, 0.0, 0.0], [-6.076693, 10.525141, 0.0], [0.0, 0.0, 23.483892]], "positions": [[-1.401611, 8.364893, 7.000952], [-2.803741, 9.716602, 8.462623], [-1.401002, 8.36965, 10.349753], [1.868461, 7.5568, 7.001193], [0.46812, 8.905847, 8.46521], [1.871341, 7.553661, 10.351786], [5.142134, 6.746928, 7.001207], [3.739701, 8.094712, 8.463151], [5.145915, 6.744718, 10.346382], [8.414508, 5.937609, 7.00036], [7.01287, 7.286223, 8.462341], [8.418306, 5.939794, 10.348674], [-0.466309, 5.128606, 7.001329], [-1.868553, 6.477704, 8.464653], [-0.467897, 5.128402, 10.352877], [2.804241, 4.317908, 7.000733], [1.402309, 5.667104, 8.465336], [2.803193, 4.317997, 10.352065], [6.077019, 3.508211, 7.000805], [4.674872, 4.856737, 8.464905], [6.07802, 3.508843, 10.352288], [9.348974, 2.698436, 7.001541], [7.946825, 4.048087, 8.465463], [9.347981, 2.697207, 10.351181], [0.468074, 1.889488, 7.000547], [-0.935831, 3.238929, 8.464364], [0.462375, 1.888969, 10.345896], [3.739533, 1.079565, 7.001305], [2.336378, 2.429549, 8.464146], [3.736624, 1.082771, 10.348424], [7.011997, 0.269415, 7.000544], [5.609566, 1.619651, 8.46565], [7.011149, 0.26846, 10.351988], [4.206319, 9.985516, 7.000323], [8.88072, 0.809038, 8.464707], [4.206531, 9.980061, 10.344444], [-4.674072, 9.17522, 7.0], [-0.000723, 1.3e-05, 8.461226], [-4.673477, 9.178057, 10.340438], [8.41081, 0.170899, 16.483799], [9.424298, 1.925517, 15.228699], [7.399434, 1.925009, 13.971085], [5.372035, 5.431951, 16.483687], [6.385257, 7.186549, 15.229285], [4.35708, 7.188796, 13.976048], [5.374841, 1.92431, 16.483892], [6.38544, 3.678202, 15.228536], [4.362446, 3.678171, 13.970983], [-0.702018, 8.940936, 16.483129], [6.387351, 0.169762, 15.227172], [4.363809, 0.167905, 13.973661], [2.335849, 7.187215, 16.482683], [3.346921, 8.940825, 15.228011], [1.3213, 8.943092, 13.971053], [2.336199, 3.677913, 16.482981], [3.347602, 5.432242, 15.225796], [1.323403, 5.433789, 13.96921], [2.33487, 0.169925, 16.483364], [3.348416, 1.924424, 15.228404], [1.328613, 1.924552, 13.976406], [-0.70433, 5.432648, 16.482884], [0.309415, 7.186851, 15.226165], [-1.716416, 7.182146, 13.972679], [-0.702442, 1.925112, 16.483032], [0.309189, 3.67924, 15.226529], [-1.713993, 3.67867, 13.971182], [5.373846, 8.941065, 16.483035], [0.310337, 0.17058, 15.228044], [10.437976, 0.174924, 13.977361], [-3.741174, 7.186493, 16.482995], [-2.728353, 8.940183, 15.228431], [-4.754152, 8.938704, 13.980564], [8.411903, 3.678416, 16.483775], [-2.728377, 5.432162, 15.226256], [7.396072, 5.429865, 13.973224]]}}, "run_times": ["r²SCAN+rVV10 relaxation of a free sheet in VASP, on 10×10 k-points (3 atoms): 472 s on 16 vCPUs (Intel Xeon).", "r²SCAN and HSE06 bands of a free sheet in VASP, on 18×18 k-points, 2 runs (3 atoms): 262 to 285 s each on 16 vCPUs (AMD EPYC, Intel Xeon).", "r²SCAN bands of a free sheet with spin–orbit coupling in VASP, on 36×36 k-points, 2 runs (3 atoms): 313 to 470 s each on 16 vCPUs (AMD EPYC, Intel Xeon).", "r²SCAN+rVV10 relaxation of a free sheet in VASP, on 9×9 k-points (3 atoms): 196 s on 16 vCPUs (Intel Xeon).", "r²SCAN+rVV10 search for the stack's spacing in VASP, on 2×2 k-points (75 atoms): 1,461 s on 60 vCPUs (AMD EPYC).", "r²SCAN+rVV10 relaxation of the stack in VASP, on 2×2 k-points (75 atoms): 1,199 s on 60 vCPUs (AMD EPYC).", "r²SCAN+rVV10 energy and dipole of the stack in VASP, on 2×2 k-points (75 atoms): 835 s on 60 vCPUs (AMD EPYC).", "r²SCAN+rVV10 energy and dipole of the stack's lower sheet in VASP, on 2×2 k-points (39 atoms): 419 s on 60 vCPUs (AMD EPYC).", "r²SCAN+rVV10 energy and dipole of the stack's upper sheet in VASP, on 2×2 k-points (36 atoms): 647 s on 60 vCPUs (AMD EPYC)."]}